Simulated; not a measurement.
{"formula": "Ba3Au2Zn2Sb4", "space_group": "P-3m1", "property": "Bader charges", "method": {"name": "r²SCAN+rVV10, with Bader's analysis of the density", "program": "our DFT code", "known_error": "In our tests on over 100 crystals, our DFT code's and VASP's mean charges of an element differed by 0.01 e in the median, and by about 0.3 e at most, in perchlorates, where our DFT code's match a calculation with all the electrons."}, "notes": ["Sites are numbered by element in the order of the structure's list, and are given only where an element's atoms differ by 0.05 e or more.", "A Bader charge is not an oxidation state: in a salt it's usually smaller, and in an alloy it also counts how the atoms share the space.", "Our own script averages the atoms' charges, and gives any maximum of the density on a bond between two like atoms of a non-metal or metalloid to those atoms.", "Electrons between the atoms, as in an electride, count as an atom's unless the density has a maximum there.", "The values leave out spin–orbit coupling."], "caution": "The crystal's structure or ground state is in some doubt; see the notes after the results.", "values": {"mean_charges_e": {"Ba": 1.33, "Au": -0.83, "Zn": 0.34, "Sb": -0.75}, "charges_of_unlike_sites_e": {"Sb1": -0.99, "Sb2": -0.52}, "mean_basin_volumes_Å3": {"Ba": 27.8, "Au": 29.6, "Zn": 19.7, "Sb": 36.9}}, "structure": {"cell": {"a": 4.702, "c": 17.201}, "sites": [["Ba", "1a", 0, 0, 0], ["Ba", "2c", 0, 0, 0.2748], ["Au", "2d", "1/3", "2/3", 0.1382], ["Zn", "2d", "1/3", "2/3", 0.5619], ["Sb", "2d", "1/3", "2/3", 0.4016], ["Sb", "2d", "1/3", "2/3", 0.8634]], "relaxed_in": "r²SCAN+rVV10", "starting_structure": "a calculated one, made by putting other elements into a structure from the Materials Project or the Crystallography Open Database and relaxing it with the learned potential PET-OMat"}, "ground_state": {"method": "r²SCAN+rVV10", "program": "our DFT code", "energy_above_hull_meV_per_atom": 33, "magnetic_order": "none"}, "notes_on_the_results": {"notes": ["The remaining notes are on the crystal's structure and ground state.", "The ground state's bands, in r²SCAN+rVV10, touch or overlap only slightly, and that functional can close a real gap."]}, "run_times": {"this_property": ["Our DFT code, r²SCAN+rVV10 single point with Bader charges (11 atoms, 324 k-points): 14 s on 16 vCPUs (AMD EPYC)."]}}